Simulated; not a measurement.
{"formula": "AgZrO(AsO4)", "space_group": "C2/c", "property": "large polarons", "method": {"name": "r²SCAN, by Fröhlich's model and Feynman's solution of it, from the band masses, the Born charges and the vibrations at Γ", "program": "dft", "known_error": "In our tests on six simple semiconductors and halides, the electrons' coupling lay within 20% of the value that follows from measurements in five (listed by Devreese, arXiv:cond-mat/0004497) and was half of it in CuCl (whose measured phonon we took from memory), and holes, edges of d or f bands and compounds of Pb, Bi or Po weren't tested."}, "notes": ["Spin–orbit coupling is left out. Where an edge is made of the levels of As, other than s levels, it can change that carrier's mass severalfold, and the other values change with the mass.", "Masses are in electron masses, at the polar phonons' energy from each band edge, and α is the Fröhlich coupling. The model leaves out short-range forces, which can trap a carrier whatever its α.", "The remaining notes are on the crystal's structure and ground state.", "r²SCAN puts Cu's and Ag's filled d levels too high, so such a compound's gap is typically 0.8 to 1.5 eV too narrow, and can close."], "caution": "Some of these results are doubtful; see the notes after them.", "values": {"electron_frohlich_coupling": null, "electron_polaron_binding_meV": null, "electron_polaron_mass_m_e": null, "hole_frohlich_coupling": null, "hole_polaron_binding_meV": null, "hole_polaron_mass_m_e": null, "mean_longitudinal_polar_phonon_meV": null}, "structure": {"cell": {"a": 7.191, "b": 9.022, "c": 7.657, "beta": 115.51}, "sites": [["Ag", "4e", 0, 0.3226, 0.25], ["Zr", "4a", 0, 0, 0], ["As", "4e", 0, 0.6751, 0.25], ["O", "4e", 0, 0.0717, 0.25], ["O", "8f", 0.0878, 0.2182, 0.6205], ["O", "8f", 0.1844, 0.4393, 0.9018]], "relaxed_in": "r²SCAN", "starting_structure": "a calculated one from the Alexandria database"}, "ground_state": {"method": "r²SCAN", "program": "dft", "energy_above_hull_meV_per_atom": 27, "magnetic_order": "none"}, "notes_on_the_results": {"notes": ["A vibration at Γ is too near zero to tell whether the crystal would distort. It lies at 28i cm⁻¹, and its kinetic energy is 70% O, 19% As and 11% Ag.", "ε∞ is 3.87. What follows is for the undistorted crystal, and leaves out any vibration that stays imaginary with the long wave's own field. By the others, 1/ε∞ − 1/ε₀, as a mean over directions, is 0.205. The longitudinal polar modes that screen most lie between 24 and 111 meV. One mean stands for them only roughly. Of all this, only ε∞ counts as a value.", "Electrons, at Γ: the conductivity mass is 0.48, and α uses ⟨√m⟩² = 0.49. Summed over the polar modes, α is 2.35, and with a mean phonon of 57 meV the length √(ħ/2mω) is 11.7 Å. The polaron is bound by 139 meV, and its mass is 0.77. None of these numbers for the electrons counts as a value, since the crystal may distort.", "Holes, at Γ: the conductivity mass is 7.5, and α uses ⟨√m⟩² = 8.4. Summed over the polar modes, α is 9.68, and with a mean phonon of 57 meV the length √(ħ/2mω) is 2.8 Å. The polaron is bound by 734 meV, and its mass is 1300. With the band's anisotropy, the coupling is taken to add to the polaron's mass as α = 10.87 would in a round band. By direction and band, the masses run from about 4.3 to 18 or more, so one mass stands for them only roughly. The polaron's binding and mass are unsure, since so strongly coupled a carrier may well trap itself and hop, which a large polaron's model doesn't describe. None of these numbers for the holes counts as a value, since the crystal may distort."]}, "run_times": {"this_property": ["r²SCAN DFPT Γ-point phonons, permittivity and Born charges with their ground state (16 atoms, 84 k-points, further k-points of its own for the field's response): 80 s on 16 vCPUs (Intel Xeon).", "r²SCAN single point with band energies (16 atoms, 45 k-points, bands at 105 k-points): 7 s on 16 vCPUs (AMD EPYC).", "Together these used 23 vCPU-minutes."]}}